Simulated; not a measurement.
{"formula": "In2AlF5", "space_group": "I4mm", "property": "relaxed structure and formation energy", "method": {"name": "r²SCAN+rVV10", "program": "dft", "known_error": "On layered crystals in our tests, it missed measured formation enthalpies by 0.08 eV per atom and volumes by 1.9% on average; but in 131 F-rich crystals, r²SCAN+rVV10, mostly without a U, made every volume smaller than the measured one, by 6% on average. Its competing phases and elements may have used any of our builds. Put on one zero, their energies agreed within 0.13 meV per atom in nine of ten, but about one magnetic run in fifty ended in another state."}, "notes": ["A learned potential took the relaxation's first steps, and DFT finished it. No distortion of lower symmetry was looked for, except any that an order of spins or orbitals brings, so the crystal may be unstable against one.", "The hull is built from a list of measured and predicted phases of these elements, in the same method. Most of those were relaxed by a learned potential and then loosely by DFT, which in a few left the potential's cell as it was.", "A label such as F1 counts that element's sites, in the structure's order.", "The formation energy is relative to fcc In, fcc Al and F₂ molecules.", "The gap of a halide in r²SCAN+rVV10 is typically 25 to 35% too narrow, by our tests."], "values": {"formation_energy_eV_per_atom": -2.748, "energy_above_hull_meV_per_atom": 152, "cohesive_energy_eV_per_atom": 4.43, "band_gap_eV": 3.03, "gap_is_direct": false, "least_direct_gap_eV": 3.17, "density_g_per_cm3": 3.92, "volume_Å3_per_atom": 18.64, "magnetic_order": "none", "dimensions_of_bonding": 2, "is_polar": true, "nearest_neighbours_Å": {"Al–F": 1.7, "In–F": 2.56}, "neighbours": {"In": "6 F (4 at 2.56 and 2 at 3.02 Å) [4 more F at 3.57 Å]", "Al": "5 F (1 at 1.70 and 4 at 1.78 Å) [AlF₅ square pyramid]", "F1": "1 Al at 1.70 Å and 4 In at 3.02 Å", "F2": "1 Al at 1.78 Å and 2 In at 2.56 Å"}, "shortest_distances_of_other_pairs_Å": {"In–Al": 3.5}, "lowest_mixture_of_other_formulas": [{"formula": "AlF3", "space_group": "R-3c", "share_of_atoms": 0.5, "formation_energy_eV_per_atom": -3.908, "structure_is_from": "the Materials Project"}, {"formula": "InF3", "space_group": "Pnma", "share_of_atoms": 0.333, "formation_energy_eV_per_atom": -2.841, "structure_is_by_analogy": true}, {"formula": "In", "share_of_atoms": 0.167}], "energy_above_that_mixture_meV_per_atom": 152}, "structure": {"cell": {"a": 5.868, "c": 8.66}, "sites": [["In", "4b", 0, 0.5, 0], ["Al", "2a", 0, 0, 0.2214], ["F", "2a", 0, 0, 0.4179], ["F", "8c", 0.207, 0.207, 0.1676]], "relaxed_in": "r²SCAN+rVV10", "before_relaxation": {"source": "a calculated one from the Alexandria database", "space_group": "I4mm", "cell": {"a": 6.156, "c": 9.03}, "sites": [["In", "4b", 0, 0.5, 0], ["Al", "2a", 0, 0, 0.2089], ["F", "2a", 0, 0, 0.3993], ["F", "8c", 0.2001, 0.2001, 0.1567]]}}, "notes_on_the_results": {"notes": ["Through its 6 F, In shares edges with 4 In and 2 Al, and corners with 2 In (In–F–In 153°) and 2 Al. Through its 5 F, Al shares edges with 4 In, and corners with 4 In.", "The strongest bonds, judged by their lengths, form layers, and the shortest contact between those is In–F at 3.02 Å.", "Another structure of this formula, one built by analogy in space group Cmcm, lies 57 meV per atom below the crystal. That structure has a formation energy of −2.806 eV per atom and 18.2 Å³ per atom, and is listed with 16 atoms in its primitive cell. On its own mesh of k-points, that structure's gap is 2.7 eV in r²SCAN+rVV10.", "The InF₃ in the mixture lies 9 meV per atom below a measured form, which is in space group R-3c (COD 1535574).", "No moments survive from a start with parallel spins.", "The band gap is indirect, from the zone-boundary point k = (0, 0, 1) to the zone-boundary point k = (0.5, 0.5, 0). The least direct gap lies at the zone-boundary point k = (0.5, 0.5, 0). Here k is in the reciprocal axes of the conventional cell."]}, "run_times": {"relaxation_and_ground_state": ["The learned potential PET-MAD, first guess at the structure, which DFT may not use (8 atoms): 16 s on 4 vCPUs (AMD EPYC).", "r²SCAN+rVV10 single point (8 atoms, 75 k-points, spin-polarised): 11 s on 4 vCPUs (AMD EPYC).", "r²SCAN+rVV10 relaxation (8 atoms, 75 k-points, 9 steps): 16 s on 4 vCPUs (AMD EPYC).", "r²SCAN+rVV10 relaxation (8 atoms, 245 k-points, 2 steps): 7 s on 16 vCPUs (Intel Xeon).", "r²SCAN+rVV10 single point with band energies, 2 runs (8 atoms, 75 k-points): 8 s (bands at 24 k-points) and 12 s (bands at 61 k-points) on 4 vCPUs (AMD EPYC).", "Together these used 6.1 vCPU-minutes."]}}